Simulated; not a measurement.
{"formula": "Y2AuSi2", "space_group": "C2/m", "property": "plasma frequency and Fermi velocity", "method": {"name": "r²SCAN", "program": "The DFT code and BoltzTraP2 26.3.1", "known_error": "In our tests on 28 metals, its plasma frequencies missed the measured ones by 13% in the median and were mostly too high, most of all in the magnets Fe and FeSn, at 1.7 and 2.6 times the measured."}, "notes": ["BoltzTraP2 interpolated the bands from 796 irreducible k-points. The sums over the Fermi surface are at 300 K, without spin–orbit coupling. The plasma frequency is Drude's, unscreened. All electrons are taken to have one mean free path λ, which isn't calculated. Correlations that make electrons heavier are left out.", "These are the figures of the magnetic order that is given, and can change much with that order."], "caution": "The crystal's structure or ground state is in some doubt; see the notes after the results.", "values": {"plasma_frequency_eV": 2.73, "rms_fermi_velocity_1e5_m_per_s": 3.22, "resistivity_times_mean_free_path_1e-16_ohm_m2": 25.9, "lowest_plasma_frequency_eV": 2.5, "highest_plasma_frequency_eV": 3.04, "resistivity_times_mean_free_path_along_best_axis_1e-16_ohm_m2": 21.3, "resistivity_times_mean_free_path_along_worst_axis_1e-16_ohm_m2": 29.6, "spin_polarisation_of_current_percent": 22}, "structure": {"cell": {"a": 10.559, "b": 4.289, "c": 10.291, "beta": 118.29}, "sites": [["Y", "4i", 0.0071, 0, 0.3228], ["Y", "4i", 0.1886, 0, 0.1012], ["Au", "4i", 0.2734, 0, 0.6539], ["Si", "4i", 0.3692, 0, 0.4375], ["Si", "4i", 0.4792, 0, 0.1094]], "relaxed_in": "r²SCAN", "starting_structure": "a calculated one from the Alexandria database"}, "ground_state": {"method": "r²SCAN", "program": "dft", "energy_above_hull_meV_per_atom": 42, "magnetic_order": "ferromagnetic", "kind_of_order_is_decided_in_this_method": false}, "notes_on_the_results": {"notes": ["The plasma frequency is 3.04 eV at 19° from a, 2.63 along b and 2.50 at 19° from the normal to the ab plane, with a root mean square of 2.73.", "The resistivity times λ is 21.3 × 10⁻¹⁶ Ω m² at 19° from a, 28.4 along b and 29.6 at 19° from the normal to the ab plane, with a harmonic mean of 25.9.", "The mean plasma frequency is 2.14 eV for the majority spin and 1.70 eV for the minority spin, which add in squares. In these sums the two spins have 0.15 and 0.41 states per eV and atom, with root-mean-square velocities of 4.85 and 2.35 × 10⁵ m/s. With one relaxation time, the current's spin polarisation is 22%, in favour of the majority spin.", "The remaining notes are on the crystal's structure and ground state.", "The magnetic order is undecided, since a rougher run with opposed spins, which are slight within the atomic spheres, ended near or below parallel spins and wasn't followed up. DFT often gives a metal weak moments that the real one lacks, so this one's may not be real."]}, "run_times": {"this_property": ["r²SCAN single point with band energies, 5 runs (10 atoms, 480 k-points, spin-polarised): from 27 s (bands at 128 k-points) to 58 s (bands at 796 k-points) on 16 vCPUs (AMD EPYC), summing to 3.7 min.", "BoltzTraP2, band interpolation and Boltzmann transport, 3 runs (10 atoms, 11 bands): from 5 s (128 irreducible k-points) to 8 s (796 irreducible k-points) on 4 vCPUs (AMD EPYC), summing to 18 s.", "Together these used 60 vCPU-minutes."]}}